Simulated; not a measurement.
{"property": "core-level binding energies and their shifts (XPS)", "surface": "amorphous Si₃N₄ with 4.3 NH₂ and 4.3 NH per nm²", "species": "XeF2 (xenon difluoride), after a reaction on the surface. It is split into Xe (with no bond to the surface) and 2 × F (bonded to the surface's Si). Within the adsorbate 2 Xe–F bonds opened. Within the slab 1 Si–N bond opened and 1 N–N bond formed.", "structure_from": "r²SCAN+rVV10 in our DFT code relaxed it, after a search with a learned potential. That search was for the whole adsorbate and met this product on the way, so other products may lie lower, and the barrier to it wasn't calculated. In that functional it lies at -5.25 eV from the clean slab and the free adsorbate.", "series": ["Core levels of the products of the adsorption of fluorinating gases on amorphous Si₃N₄ with 4.3 NH₂ and 4.3 NH per nm², changing the gas"], "slab": "The slab was cut from a glass that learned NEP potentials quenched from the melt, and that r²SCAN+rVV10 relaxed to zero stress. Its lower part is held, and the cut bonds there are capped with H. The learned PET-MAD-S 1.6 annealed both the glass and the slab's top, and r²SCAN+rVV10 then chose among several forms. Here its cell has 31 Si, 46 N, 28 H, Xe and 2 F in all, on 1.16 nm², which makes 0.86 of the added species per nm². This is one patch of 1.2 nm² of one glass, whose sites differ from each other and from other patches'. Its top has tetrahedra that share an edge, which may be unusually reactive. The clean face is metastable, as a rearranged form of a slab of 105 atoms lies about 2.9 eV lower in r²SCAN+rVV10.", "definition": "A binding energy is the energy that takes one electron out of that atom's core shell, with the other electrons relaxed and the nuclei held, as in the main line of an X-ray photoelectron spectrum (XPS). It counts from the clean face's vacuum level, with the substrate's own lines held where they are on the clean face, as spectra are aligned in practice. A measured spectrum counts from the sample's Fermi level, and so lies several eV lower, so it's the distances between the lines here, the substrate's included, that compare with one. A shift is this line less the other, so that a positive one is a higher binding energy. Its initial-state part is the change in the depth of the shell's Kohn–Sham level without a hole, and its final-state part is the rest, which is negative where the hole is better screened. Satellites, multiplets and vibrations are left out.", "method": "Plane-wave PAW DFT in VASP 6.6.1, in r²SCAN, HSE06 and PBEsol, all on that one structure, with a cutoff of 450 eV, real-space projectors, Gaussian smearing of 0.05 eV, the Γ point, and the Coulomb kernel cut off across the vacuum. The PAW files are Si_GW, N_GW, H, Xe_GW and F. Each energy is the difference of two self-consistent total energies, with and without the hole (ΔSCF). The hole is spherical and has no spin, and the rest of the core is frozen. The runs have no spin. The electron leaves the slab. Our own classical correction turns the thin slab, with a hole in every cell, into a thick solid with one hole. It treats the hole as a charge in a layered dielectric (after Komsa and Pasquarello, Phys. Rev. Lett. 110, 095505, 2013), whose permittivity is the slab's own answer to a field in r²SCAN. With a hole the bands' fillings are held, with few or no empty bands, so VASP's warnings of too few bands and of their order are expected. The energy is minimised until a step gains under 3 meV, or for at most 16 steps (twice, if those still gain over 30), in PBEsol from the ground state's orbitals, and then in each other functional from the last one's. That aims at the state which grows out of the ground state, though where the hole pulls an empty level down, electrons can drift into it. Charges are Bader's, from critic2, and count the hole's own. They're only a rough guide to a shift, since a hole makes its atom's basin swell, and the border between two atoms of one element moves easily. So a species' gain of Bader electrons overstates what the hole draws from the slab, most of all where its atom is bonded to the surface. A bond here is a distance within about 0.4 Å of the sum of two covalent radii.", "scale": "The calculation gives only differences, so each functional is made to match one measured line of each element, which no shift depends on: F 1s at 694.31 eV in HF gas (as given by Beach, 1985); Xe 3d5/2 at 676.7 eV in Xe gas (as given by Schippers et al., 2014); Si 2p3/2 at 107.1 eV in SiH4 gas (our estimate from the 107.3 eV that Ozaki et al., 2016 give for Si 2p, which we take for the doublet's centre); N 1s at 405.52 eV in NH3 gas (as given by Jana and Herbert, 2023).", "known_errors": "Our lab check was on OH, water and small molecules on oxides, half of them on TiO₂. r²SCAN missed 14 measured shifts between two lines of one element in one sample by 0.30 eV on average, or 11% of their mean size (HSE06 by 0.31 eV and PBEsol by 0.29 eV), and by 1.1 at most, and had the right sign in 14 of the 14 of 0.2 eV or more. It missed 4 distances between lines of unlike elements by 0.34 eV on average, or 0.16% (HSE06 by 0.26 eV and PBEsol by 0.53 eV), and by 0.5 at most. That met our own marks. It had no case like this one, with such a species on this sort of substrate, so these values' errors may be larger. On the molecules by which we chose the PAW files, r²SCAN's shifts differed on average from those of all-electron PySCF, whose whole core relaxes, by 0.03 eV for F (3%; 8 molecules; 0.01 eV in the final-state part alone), 0.04 eV for Xe (1%; 2 molecules; 0.05 eV in the final-state part alone), 0.18 eV for Si (7%; 6 molecules; 0.11 eV in the final-state part alone) and 0.04 eV for N (1%; 8 molecules; 0.02 eV in the final-state part alone). In tests on a few insulators and semiconductors, a line moved by 0.03 eV on average and 0.16 at most with the holes twice as far apart, at the same coverage (21 holes, in PBEsol); by 0.03 eV on average and 0.10 at most with a thicker slab (9 holes, in PBEsol); by 0.01 eV on average and 0.08 at most with a finer k-mesh (15 holes, in PBEsol); by 0.03 eV on average and 0.13 at most with a cutoff of 600 eV and exact projectors (9 holes, in r²SCAN). Between our thin slabs of one compound, the distance of the substrate's own lines from each other varies by up to about 0.4 eV (0.7 in SrTiO₃). No shift of a surface species from a free molecule was checked against measurements, and such a one also has the error of the face's vacuum level. The lines are for this coverage, and include the field of the species in the other cells. In three PBEsol tests outside metals, a quarter of the coverage moved a line by 0.14 to 0.37 eV, or 14 to 27% of the species' change to the vacuum level. A line also depends on its structure: bonds 0.02 Å shorter moved one molecule's Hf 4f by 0.22 eV.", "substrate": {"about": "Its own lines are of a hole on one atom near the clean slab's middle, which is only 5 Å under its outermost atoms, moved by their initial-state shifts to the mean of that element's atoms there.", "binding_energy_eV": {"Si 2p3/2": {"r²SCAN": 105.23, "HSE06": 105.27, "PBEsol": 105.11}, "N 1s": {"r²SCAN": 401.02, "HSE06": 401.07, "PBEsol": 401.17}}, "standard_deviation_of_those_atoms'_levels_in_r²SCAN_eV": {"Si": 0.29, "N": 0.36}, "electronic_permittivity_in_the_slab's_middle_in_r²SCAN": 4.1, "change_of_the_vacuum_level_from_the_clean_face's_in_r²SCAN_eV": 0.44}, "lines": [{"line": "F 1s", "atom": "F1", "which_is": "F, bonded to Si of the surface", "atoms_like_it_with_itself": 1, "bond_lengths_ang": {"surface Si": [1.65]}, "height_over_the_clean_face's_outermost_heavy_atom_ang": -0.5, "binding_energy_eV": {"r²SCAN": 689.14, "HSE06": 689.04, "PBEsol": 689.13}, "shifts": [{"from": "free XeF2's F bonded to Xe", "eV": {"r²SCAN": -2.2, "HSE06": -2.18, "PBEsol": -2.34}, "initial-state_part_in_r²SCAN_eV": -1.67, "final-state_part_in_r²SCAN_eV": -0.53}], "in_r²SCAN": {"bader_charge_without_and_with_the_hole_e": [-0.87, -0.06], "species'_gain_of_bader_electrons_with_the_hole": 0.18, "correction_for_the_hole's_images_already_included_eV": 2.43}}, {"line": "F 1s", "atom": "F2", "which_is": "F, bonded to Si of the surface", "atoms_like_it_with_itself": 1, "bond_lengths_ang": {"surface Si": [1.61]}, "height_over_the_clean_face's_outermost_heavy_atom_ang": -0.4, "binding_energy_eV": {"r²SCAN": 690.38, "HSE06": 690.29, "PBEsol": 690.3}, "shifts": [{"from": "free XeF2's F bonded to Xe", "eV": {"r²SCAN": -0.97, "HSE06": -0.93, "PBEsol": -1.16}, "initial-state_part_in_r²SCAN_eV": -0.6, "final-state_part_in_r²SCAN_eV": -0.37}], "in_r²SCAN": {"bader_charge_without_and_with_the_hole_e": [-0.86, -0.04], "species'_gain_of_bader_electrons_with_the_hole": 0.17, "correction_for_the_hole's_images_already_included_eV": 2.43}}, {"line": "Xe 3d5/2", "atom": "Xe3", "which_is": "Xe (which has no bond to the surface)", "atoms_like_it_with_itself": 1, "height_over_the_clean_face's_outermost_heavy_atom_ang": 2.3, "binding_energy_eV": {"r²SCAN": 675.1, "HSE06": 675.08, "PBEsol": 675.07}, "shifts": [{"from": "free XeF2's Xe bonded to 2 F", "eV": {"r²SCAN": -4.52, "HSE06": -4.75, "PBEsol": -4.4}, "initial-state_part_in_r²SCAN_eV": -3.8, "final-state_part_in_r²SCAN_eV": -0.72}], "in_r²SCAN": {"bader_charge_without_and_with_the_hole_e": [0.01, 0.98], "species'_gain_of_bader_electrons_with_the_hole": 0.06, "correction_for_the_hole's_images_already_included_eV": 3.02}}, {"line": "Si 2p3/2", "atom": "Si4", "which_is": "surface Si bonded to 3 N, and to F of the species", "atoms_like_it_with_itself": 1, "bond_lengths_ang": {"N": [1.69, 1.7, 1.84], "species F": [1.61]}, "height_over_the_clean_face's_outermost_heavy_atom_ang": -1.9, "binding_energy_eV": {"r²SCAN": 106.32, "HSE06": 106.4, "PBEsol": 106.14}, "shifts": [{"from": "the substrate's own line", "eV": {"r²SCAN": 1.09, "HSE06": 1.13, "PBEsol": 1.03}, "initial-state_part_in_r²SCAN_eV": 0.82, "final-state_part_in_r²SCAN_eV": 0.27}], "in_r²SCAN": {"bader_charge_without_and_with_the_hole_e": [3.11, 3.08], "correction_for_the_hole's_images_already_included_eV": 2.27}}, {"line": "N 1s", "atom": "N5", "which_is": "surface N bonded to N and 2 Si", "atoms_like_it_with_itself": 1, "bond_lengths_ang": {"N": [1.47], "Si": [1.71, 1.79]}, "height_over_the_clean_face's_outermost_heavy_atom_ang": -4.0, "binding_energy_eV": {"r²SCAN": 402.13, "HSE06": 402.24, "PBEsol": 402.28}, "shifts": [{"from": "the substrate's own line", "eV": {"r²SCAN": 1.11, "HSE06": 1.17, "PBEsol": 1.12}, "initial-state_part_in_r²SCAN_eV": 1.32, "final-state_part_in_r²SCAN_eV": -0.21}], "in_r²SCAN": {"bader_charge_without_and_with_the_hole_e": [-1.53, -1.24], "correction_for_the_hole's_images_already_included_eV": 2.15}}, {"line": "Si 2p3/2", "atom": "Si6", "which_is": "surface Si bonded to 4 N, and to F of the species", "atoms_like_it_with_itself": 1, "bond_lengths_ang": {"N": [1.76, 1.78, 1.82, 1.95], "species F": [1.65]}, "height_over_the_clean_face's_outermost_heavy_atom_ang": -1.8, "binding_energy_eV": {"r²SCAN": 105.55, "HSE06": 105.61, "PBEsol": 105.39}, "shifts": [{"from": "the substrate's own line", "eV": {"r²SCAN": 0.32, "HSE06": 0.35, "PBEsol": 0.28}, "initial-state_part_in_r²SCAN_eV": 0.22, "final-state_part_in_r²SCAN_eV": 0.1}], "in_r²SCAN": {"bader_charge_without_and_with_the_hole_e": [3.11, 3.01], "correction_for_the_hole's_images_already_included_eV": 2.27}}, {"line": "N 1s", "atom": "N7", "which_is": "surface N bonded to N and 3 Si", "atoms_like_it_with_itself": 1, "bond_lengths_ang": {"N": [1.47], "Si": [1.84, 1.92, 1.95]}, "height_over_the_clean_face's_outermost_heavy_atom_ang": -2.5, "binding_energy_eV": {"r²SCAN": 403.64, "HSE06": 403.77, "PBEsol": 403.73}, "shifts": [{"from": "the substrate's own line", "eV": {"r²SCAN": 2.63, "HSE06": 2.7, "PBEsol": 2.56}, "initial-state_part_in_r²SCAN_eV": 2.82, "final-state_part_in_r²SCAN_eV": -0.19}], "in_r²SCAN": {"bader_charge_without_and_with_the_hole_e": [-1.56, -1.27], "correction_for_the_hole's_images_already_included_eV": 2.23}}], "agreement_of_the_functionals": {"shifts_whose_sign_they_agree_on": 7, "shifts_whose_sign_they_disagree_on": 0, "their_mean_span": "0.16 eV, or 8% of the shifts' mean size"}, "clean_face's_top_atoms'_binding_energies_in_r²SCAN_eV": ["N bonded to 2 H and Si, 1.0 Å deep: 402.50", "Si bonded to 4 N, 2.6 Å deep: 105.38", "N bonded to H and 2 Si, 2.2 Å deep: 401.38", "N bonded to 3 Si, 3.2 Å deep: 400.43", "N bonded to 3 Si, 3.0 Å deep: 401.13"], "structure": {"about": "In Å, with z along the outward normal. The atoms with lines are numbered, and the rest of the species and the slab's nearest atoms follow.", "cell_ang": [[10.728, 0.0, 0.0], [0.593, 10.854, 0.0], [0.0, 0.0, 22.0]], "atoms": ["F1 0.00 0.00 0.00", "F2 1.79 1.78 0.08", "Xe3 1.96 -0.70 2.74", "Si4 1.70 1.39 -1.48", "N5 -0.07 1.25 -3.52", "Si6 -0.94 -0.14 -1.35", "N7 -0.05 1.44 -2.06", "N 2.27 -0.19 -1.65", "N 2.38 2.76 -2.24", "Si -0.37 2.33 -4.81", "N -0.09 -1.40 -2.25", "N -2.35 -0.69 -0.41", "Si 0.27 -0.08 -4.66", "N -2.21 0.28 -2.59", "Si -1.19 2.84 -1.44", "H 2.67 -0.59 -0.79", "N 0.11 1.09 -5.93", "H -2.26 -1.30 0.38", "Si -3.25 -0.85 -1.87", "H -0.58 2.49 0.80", "Si -2.71 1.64 -3.49", "H 3.08 4.14 0.13", "N 0.52 3.74 -4.38", "N 1.81 -0.60 -4.26", "N -2.07 2.61 -4.87", "N -0.22 4.20 -1.80", "H -2.06 1.84 0.47", "Si 1.21 3.89 -2.80", "N -1.40 2.57 0.22", "Si -1.17 -2.31 -3.26", "N -2.72 2.86 -2.24"]}, "run_times": ["the ground state of a slab in VASP, in PBEsol and then r²SCAN and then HSE06, with its answer to a field (108 atoms): 654 s on 16 vCPUs (AMD EPYC).", "a core hole of a slab in VASP, in PBEsol and then r²SCAN and then HSE06, 7 runs (108 atoms): 210 to 527 s each on 16 vCPUs (AMD EPYC, Intel Xeon)."]}